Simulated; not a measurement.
{"film": "amorphous In–Ga–Zn oxide (In:Ga:Zn = 2:2:1)", "defect": "one added H", "method": "Plane-wave PAW DFT in VASP 6.6.1, with the potentials In_d, Ga_d_GW, Zn, O and H, at 450 eV, in a periodic amorphous cell of about 72 metal atoms, made self-consistent at the one k-point (¼, ¼, ¼). Each run begins with a rough one in PBEsol, which in a charged cell gives a BRMIX warning, as it starts from neutral atoms. Every run is a single point at a structure that r²SCAN relaxed in our DFT code, in a cell that a learned potential had quenched. A defect's structure is a minimum from a search about one site. It needn't be the lowest there, nor its charge the stable one. The cell has one defect for about 100 O, and a uniform background cancels any charge. Its O are matched to the perfect film's by the least movement, which also names any vacant site, and a distance from the defect is from the nearest of that site and its H. r²SCAN and LAK are meta-GGAs, and HSE06 is a screened hybrid. A quadrupole coupling, as NMR sees it, is C_Q = eQV_zz/h, where V_zz is the largest principal value in size of the electric field gradient at the nucleus, with the atoms at rest and no spin. η is that tensor's asymmetry, from 0 to 1, and near 1 the sign of C_Q means little. Q is 2.85783 for ²H, −25.58 for ¹⁷O, 772 for ¹¹⁵In, 107 for ⁷¹Ga and 122 for ⁶⁷Zn, in mb (Pyykkö, Mol. Phys. 116, 1328, 2018), the last good to 8%. The cores are frozen, so their polarisation is left out. The atoms described are any H, any hydroxyl's O, the nearest metal to any H on metal and, where electrons are trapped, the nearby metal or pair of metals whose spheres gain most s electrons in r²SCAN. Beside an H, those must also match the metals that hold the electrons in our DFT code. If that leaves no O or no metal, the most changed one is added, which is that within 4 Å whose 1s level the defect moves most, up or down. In, Ga and Zn count as bonded to O within 2.65, 2.35 and 2.5 Å, and to H within 2.45, 2.2 and 2.25, and H to O within 1.3.", "film's_making": "The film is modelled by 8 cubic, periodic and stoichiometric cells of 168 atoms, with no surface and no hydrogen of their own. A learned potential cooled each from a melt, at 10 K/ps from 1,900 to 700 K, at no pressure. r²SCAN relaxed the cells to zero pressure, though a cube keeps a shear stress of about 1 GPa, and aged them: it put a vacancy (neutral, and +2) or a proton at each O, or a hydride beside each metal atom, relaxed, undid that and relaxed again, and kept any form that was over 0.04 eV lower with no O–O or metal–metal bond. A wider search can still find lower ones. A sputtered or ALD film isn't made so, and its structure may differ.", "known_errors": "Against PySCF's r²SCAN with all electrons in 11 small molecules, the gradients at In, Ga and Zn were on average 10 to 12% too small with the usual potentials, and 2 to 4% with semicore ones, which free the next s and p shells. With either they were about 4% too small at O, and 3% too large at H. In four cells of amorphous InGaZnO₄, semicore potentials raised In's by 10%, Ga's by 9% and Zn's by 4%. No value here is corrected for that. In five defects' cells with the usual potentials, a cutoff of 600 eV or four k-points moved an element's in r²SCAN by under 1% on average. No larger cell was tried, and no second code has repeated a film.", "lab_check": "Against seven measured couplings of Zn, Ga and O in crystalline oxides and hydroxides, r²SCAN's median miss was 20%, which misses our bar of 15%, LAK's 20% and HSE06's 18%. r²SCAN's were 20 to 26% too small at three Ga, 43% at the one Zn, and up to 17% too large at three O. With semicore potentials, which we tried afterwards, its median miss was 18%. We found none at In or H, or in a film.", "series": "Quadrupole couplings: added H atoms in amorphous In–Ga–Zn oxide (In:Ga:Zn = 2:2:1)", "cell": {"name": "cell 4, site 142", "atoms_with_no_defect": "In28 Ga28 Zn14 O98", "side_Å": 13.07, "film's_density_g/cm³": 5.88}, "charge": "−1", "hydrogen_is": "H on metal", "atoms_within_4_Å_of_the_defect_or_described_below,_by_their_numbers_in_this_cell,_xyz_in_Å": "H 168: 0.00 0.00 0.00; Ga 36: 0.64 1.06 0.98; In 1: -2.09 -0.72 -1.21; O 75: -2.49 0.53 0.35; O 78: 1.17 1.20 -2.13; O 82: 2.51 0.87 0.88; O 142: 0.19 0.75 2.76; O 167: 0.04 2.82 0.60; O 146: 1.62 -1.69 2.07; O 85: -1.23 -2.66 -1.30; Zn 67: -0.17 -1.21 3.03; Zn 62: -0.57 1.72 -2.75; In 13: -2.07 2.59 0.27; In 3: 2.97 1.07 -1.16; O 71: -1.55 0.07 -3.01; O 81: -0.83 -2.86 2.16; O 86: 2.98 -1.06 -1.91; Ga 35: 0.93 -3.31 1.67; O 113: -1.81 2.84 -1.80; Zn 56: -3.48 -0.36 1.82; Ga 37: -1.39 1.36 3.46", "about_this_form": ["This form came from a search for H on metal, which usually isn't the lowest at this charge: in r²SCAN a hydroxyl beside a metal–metal bond is often lower."], "nuclei": [{"nucleus": "²H of atom 168", "is": "an H on metal", "neighbours_(and_how_many_O_each_metal_has)": "Ga at 1.58 Å (3 O); nearest O at 2.57 and 2.71 Å", "C_Q_MHz": {"r²SCAN": 0.077, "LAK": 0.08, "HSE06": 0.078}, "η": {"r²SCAN": 0.05, "LAK": 0.05, "HSE06": 0.04}}, {"nucleus": "¹⁷O of atom 167", "is": "the most changed O within 4 Å", "neighbours_(and_how_many_O_each_metal_has)": "Ga at 1.90 Å (3 O), In at 2.14 Å (5 O), In at 2.14 Å (5 O)", "from_the_defect_Å": 2.89, "in_the_perfect_film": "Ga at 1.84 Å (4 O), In at 2.13 Å (5 O), In at 2.15 Å (5 O)", "moved_from_there_Å": 0.19, "in_the_perfect_film_in_r²SCAN": {"C_Q_MHz": 4.81, "η": 0.32}, "C_Q_MHz": {"r²SCAN": 5.24, "LAK": 4.91, "HSE06": 5.45}, "η": {"r²SCAN": 0.52, "LAK": 0.56, "HSE06": 0.49}}, {"nucleus": "⁷¹Ga of atom 36", "is": "the nearest metal to an H on metal", "neighbours": "O at 1.86, 1.88 and 1.90 Å; H at 1.58 Å; nearest metal Zn at 3.08 Å", "from_the_defect_Å": 1.58, "in_the_perfect_film": "O at 1.80, 1.83, 1.84 and 1.93 Å; nearest metal Zn at 2.73 Å", "moved_from_there_Å": 0.98, "in_the_perfect_film_in_r²SCAN": {"C_Q_MHz": 24.2, "η": 0.1}, "C_Q_MHz": {"r²SCAN": -15.3, "LAK": -15.1, "HSE06": -15.6}, "η": {"r²SCAN": 0.4, "LAK": 0.41, "HSE06": 0.38}}], "other_atoms_within_4_Å": {"columns": "the atom (and its neighbours), its distance from the defect in Å, C_Q in MHz in the perfect film in r²SCAN, the same here in r²SCAN, LAK and HSE06, and η here in r²SCAN", "rows": ["In 1 (4 O) 2.52 241 -234 -231 -249 0.95", "O 75 (In2Zn) 2.57 5.21 6.25 5.79 6.51 0.50", "O 78 (InGaZn) 2.71 4.81 5.08 4.70 5.32 0.57", "O 82 (In2GaZn) 2.79 4.50 3.17 3.00 3.34 0.18", "O 142 (Ga2Zn) 2.87 3.63 -3.60 -3.47 -3.74 0.71", "O 146 (InGaZn) 3.13 4.83 4.79 4.41 4.98 0.84", "O 85 (In2Ga) 3.20 6.05 6.06 5.58 6.33 0.36", "Zn 67 (5 O) 3.27 -16.7 -17.2 -17.5 -17.9 0.21", "Zn 62 (4 O) 3.29 24.2 28.3 28.6 28.7 0.35", "In 13 (5 O) 3.32 123 99 97 104 0.64", "In 3 (6 O) 3.36 275 -264 -263 -277 0.97", "O 71 (In2Zn) 3.38 4.73 4.73 4.25 4.98 0.75", "O 81 (Ga2Zn) 3.68 5.15 5.19 4.79 5.39 0.66", "O 86 (In2Ga) 3.69 -4.42 -4.43 -4.18 4.60 0.98", "Ga 35 (4 O) 3.82 -17.1 -16.7 -16.8 -17.6 0.54", "O 113 (InGaZn) 3.82 4.72 4.51 4.19 4.66 0.25", "Zn 56 (5 O) 3.95 5.8 8.0 8.2 8.0 0.54", "Ga 37 (4 O) 3.97 -15.4 -16.9 -16.8 -17.6 0.42"]}, "run_times": ["r²SCAN ground state, with core levels and field gradients, in VASP, 2 runs (168 to 169 atoms): 670 to 988 s each on 16 vCPUs (AMD EPYC).", "LAK ground state, with core levels and field gradients, in VASP (169 atoms): 681 s on 16 vCPUs (Intel Xeon).", "HSE06 ground state, with core levels and field gradients, in VASP (169 atoms): 3,109 s on 16 vCPUs (AMD EPYC)."]}